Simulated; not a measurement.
{"formula": "Sr3Al2As4", "space_group": "C2/c", "property": "point defect", "of": {"defect": "Al vacancy"}, "method": {"name": "r²SCAN+rVV10 supercell at one k-point, searched from several starting structures in PBEsol, corrected for its size, and set against HSE06's band edges", "program": "VASP 6.6.1, with our DFT code for the band edges and the permittivity, and pydefect 0.10.1 for the correction", "known_error": "This sort of defect wasn't checked systematically, but donors' levels deeper than 0.1 eV were 0.4 eV from measured ones on average, and anion vacancies' 0.6 eV, and localised holes were up to 0.8 eV too deep; formation energies were 0.5 eV off for Schottky and Frenkel pairs, nearly all in halides, and a like calculation of neutral oxygen vacancies was 0.8 eV off."}, "notes": ["Charges from +3 to −3 were calculated, in a supercell of 54 atoms whose images lie 10.4 Å apart. There, at one mean-value k-point, away from Γ, VASP relaxed 54 defect structures with PBEsol, and then, with r²SCAN+rVV10, the best at each charge that the defect held. A relaxation stops, often at its first step in the second functional, once it is predicted to gain under 4 meV more in the first or 8 meV in the second, and that gain is counted. One that runs out of steps may have up to 50 meV left. The size correction (after Kumagai and Oba) uses a static permittivity of 13.6 to 17.4 by axis.", "The remaining notes are on the crystal's structure and ground state.", "The gap in r²SCAN+rVV10 is typically 20 to 30% too narrow, by our tests."], "caution": "Some of these results are doubtful; see the notes after them.", "values": {"host_band_gap_eV": 1.78, "stable_charges": [3, 1, -1, -2, -3], "further_charges_may_be_stable": true, "transition_levels": [{"charges": "+3/+1", "above_valence_band_eV": 0.07, "below_conduction_band_eV": 1.71}, {"charges": "+1/-1", "above_valence_band_eV": null, "below_conduction_band_eV": null}, {"charges": "-1/-2", "above_valence_band_eV": null, "below_conduction_band_eV": null}, {"charges": "-2/-3", "above_valence_band_eV": 0.82, "below_conduction_band_eV": 0.95}], "formation_energy_with_fermi_level_at_valence_band_top_eV": {"+3": 1.71, "+2": 1.87, "+1": 1.84, "0": 2.51, "-1": 2.78, "-2": 3.34, "-3": 4.16}, "formation_energy_with_fermi_level_in_mid_gap_eV": 1.5, "growth_for_these_energies": {"favours_the_defect": "most", "chemical_potentials_from_elements_at_0_K_eV": {"Al": -1.2}, "in_equilibrium_with": ["solid Sr₃As₄ from the Materials Project"]}, "opposite_growth": {"chemical_potentials_from_elements_at_0_K_eV": {"Al": 0.0}, "in_equilibrium_with": ["elemental Al"], "adds_to_formation_energy_eV": 1.2}, "unpaired_electrons": {"+3": 0, "+1": 0, "-1": 0, "-2": 1, "-3": 0}}, "structure": {"cell": {"a": 13.5, "b": 10.442, "c": 6.806, "beta": 90.48}, "sites": [["Sr", "4e", 0, 0.0982, 0.25], ["Sr", "8f", 0.1221, 0.3704, 0.5381], ["Al", "8f", 0.205, 0.1234, 0.9189], ["As", "8f", 0.116, 0.3245, 0.0245], ["As", "8f", 0.159, 0.0822, 0.5741]], "relaxed_in": "r²SCAN+rVV10", "starting_structure": "a calculated one from the Materials Project"}, "ground_state": {"method": "r²SCAN+rVV10", "program": "our DFT code", "energy_above_hull_meV_per_atom": 0, "magnetic_order": "none"}, "notes_on_the_results": {"notes": ["Aligned by the mean electrostatic potential, HSE06's valence-band top lies 0.19 eV below r²SCAN+rVV10's, and its conduction-band bottom 0.12 eV above r²SCAN+rVV10's, whose gap is 1.46 eV with the supercell's settings. Unless it is said below, a deep level stays put while those edges move, so its depth changes by that edge's shift.", "The level (+3/+1) takes more than one electron at once, but there the charge +2 lies 0.09 eV higher, so near that a negative U isn't shown. The level (−1/−2) isn't settled, since if the localised hole comes out too deep, it comes out too near the valence band. The crossing (−1/−3) doesn't depend on that, and lies 0.69 eV above the valence-band top. At the level (−2/−3) the hole is localised on a single As (one with 1 Al and 4 Sr neighbours), though it is at the point of spreading. Its energy is taken from the orbital that it empties, in the distorted cell with that orbital filled, since r²SCAN would spread it out, and moves with the valence-band top from r²SCAN to HSE06. In our tests holes that spread this far over their neighbours came out 0.2 to 0.3 eV too deep in a cell of the usual size. It isn't clear whether one of its orbitals shifts with a band edge from r²SCAN to HSE06, which leaves its donor level and its acceptor level unsettled.", "At a charge of −3, its 4 nearest As (at first 2.46 to 2.53 Å away) move by up to 0.3 Å outwards. At a charge of −1, its 4 nearest As (at first 2.46 to 2.53 Å away) move by up to 0.3 Å outwards and 0.6 Å inwards, and two As have formed a bond of 2.62 Å. At a charge of +1, one As atom nearby moves 1.5 Å towards the site, and then has 2 As at 2.47 to 2.52 Å. At a charge of +3, one As atom nearby moves 2.3 Å, into the empty site, and then has 3 As at 2.46 to 2.52 Å. At a charge of −2 the defect has the localised hole. 44% of its orbital is on one As, with 26% in all on two more As nearby. The first As's bond to Al, of 2.40 Å, lengthens by 0.03 Å, and its 4 bonds to Sr, of 3.00 to 3.04 Å, lengthen by between 0.04 and 0.08 Å.", "The following capture's numbers are only for information, and aren't settled, since the carrier is loosely trapped, and in GaN such a one's emission came out 0.8 eV too low. At a charge of −2 the defect can capture an electron from the conduction-band bottom, which frees 0.95 eV. The atoms then move, by 3.4 amu^½ Å in mass-weighted distance, and give 0.29 eV to phonons, so the emission peaks at 0.66 eV. Of that relaxation, 0.11 eV is the correction for the cell's size, mostly for the ions' polarisation beyond it. The motion and its forces are only those within the cell. By the forces that set off that motion, the phonons' mean energy is 24 meV, and so the Huang–Rhys factor is 12. That makes the band 0.20 eV wide at half its height in the cold, and 0.30 eV at 300 K. The two states' parabolas cross 0.37 eV up, which is the classical barrier to capture without light. Any error in HSE06's gap passes into these energies.", "At a charge of −1 or above, the vacancy's holes can bond the anions around it in many ways. So further starting structures brought those anions together, or moved one towards the empty site. The most promising new structures, if any, were also relaxed in r²SCAN+rVV10, and count where it finds them clearly lower. A still lower one isn't ruled out. That near the valence-band top, and at so high a charge, (+3/+1) may not lie in the gap at all, given the error of the correction for the cell's size.", "These numbers aren't settled, and are only for information. Counted from the valence-band top, the runs put the level (+1/−1) at 0.47 eV and the level (−1/−2) at 0.56 eV.", "With the Fermi level less than 0.39 eV below the conduction-band bottom its energy is below zero, so it would form until it had pushed the Fermi level back.", "The level (+3/+1) lies inside r²SCAN's own valence band, and would leave the gap if it moved with that edge to HSE06's. The charge −2 is stable by only 0.13 eV, which is within this method's error, so it may not be stable at all. At a charge of +3 it has in effect become As on Al's site beside a vacancy of As. No barrier to that change was calculated, so a plain vacancy may persist, with other levels. Only the nearest neighbours are listed, so longer bonds may be left out."]}, "run_times": {"this_property": ["Our DFT code, r²SCAN single point (18 atoms, 24 k-points): 7 s on 4 vCPUs (AMD EPYC).", "Our DFT code, r²SCAN single point (18 atoms, 90 k-points): 14 s on 16 vCPUs (AMD EPYC).", "Our DFT code, r²SCAN single point with band energies (18 atoms, 24 k-points, bands at 64 k-points): 16 s on 16 vCPUs (AMD EPYC).", "Our DFT code, r²SCAN single point with band energies, 2 runs (18 atoms): 12 s (24 k-points, bands at 5 k-points) and 27 s (50 k-points, bands at 4 k-points) on 4 vCPUs (AMD EPYC).", "Our DFT code, HSE06 single point with band energies (18 atoms, 36 k-points, bands at 1 k-point): 2.2 min on 32 vCPUs (AMD EPYC).", "Our DFT code, r²SCAN DFPT Γ-point phonons, permittivity and Born charges with their ground state (18 atoms, 30 k-points, further k-points of its own for the field's response): 7.4 min on 16 vCPUs (Intel Xeon).", "pydefect, finite-size charge corrections, 69 runs: 2 to 4 s each on 4 vCPUs, summing to 2.5 min.", "Its runs, timed or not, include those on the perfect crystal, and any on an element, but not those behind its hull of competing phases."]}}